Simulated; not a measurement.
{"formula": "Cr2VS4", "space_group": "Cm", "property": "electronic permittivity and Born charges", "method": {"name": "HSE06 perturbation theory, with the ions held, on the structure from r²SCAN, in its magnetic order and averaged over that order's domains", "program": "dft", "known_error": "In our tests of HSE06 on 15 magnetic insulators, beside four in which it gave no value or didn't finish, the electronic permittivity was typically 6% from the measured one, and no crystal's mean error was much over 10%, except in two compounds of Eu, whose values were 20 and 51% too high."}, "notes": ["The indices and the reflectance, at normal incidence, hold well below the gap and above the vibrations, and the polarisability is by Clausius and Mossotti's relation. A single permittivity is a mean over directions, and the single index and the reflectance follow from the mean electronic permittivity. The principal indices are listed lowest first, and the birefringence is their spread.", "Tensors have x along a and y in the plane of a and b, and a Born tensor is that of the atom at its site's listed position, with a row for each direction of the field. An element's sites are numbered in the structure's order.", "The structure's stability wasn't tested in HSE06.", "The remaining notes are on the crystal's structure and ground state.", "r²SCAN can choose the wrong magnetic order, or give one to a crystal that really has none."], "caution": "Some of these results are doubtful; see the notes after them.", "values": {"electronic_permittivity": 11.1, "refractive_index": 3.33, "principal_refractive_indices": [3.183, 3.305, 3.502], "birefringence": 0.319, "reflectance_below_the_gap": 0.29, "electronic_polarisability_Å3_per_formula_unit": 21.3, "electronic_permittivity_tensor": [[11.3, 0, 1.1], [0, 10.9, 0], [1.1, 0, 11.1]], "born_charges_e": [{"site": "Cr1", "mean": 2.57, "tensor": [[2.61, 0, -0.22], [0, 2.78, 0], [-0.28, 0, 2.33]]}, {"site": "Cr2", "mean": 2.8, "tensor": [[3.38, 0, 1.59], [0, 2.56, 0], [1.58, 0, 2.45]]}, {"site": "V", "mean": 0.66, "tensor": [[0.64, 0, -0.19], [0, 0.66, 0], [-0.45, 0, 0.68]]}, {"site": "S1", "mean": -1.08, "tensor": [[-1.15, 0, -0.28], [0, -0.36, 0], [0.06, 0, -1.74]]}, {"site": "S2", "mean": -1.53, "tensor": [[-1.04, 0, -0.56], [0, -1.33, 0], [-0.4, 0, -2.23]]}, {"site": "S3", "mean": -1.85, "tensor": [[-1.94, 0, -0.57], [0, -2.71, 0], [-0.61, 0, -0.9]]}, {"site": "S4", "mean": -1.56, "tensor": [[-2.5, 0, 0.24], [0, -1.6, 0], [0.09, 0, -0.57]]}]}, "structure": {"cell": {"a": 12.637, "b": 3.417, "c": 6.069, "beta": 117.85}, "sites": [["Cr", "2a", 0, 0, 0], ["Cr", "2a", 0.2648, 0, 0.2825], ["V", "2a", 0.5204, 0, 0.5614], ["S", "2a", 0.1377, 0, 0.8425], ["S", "2a", 0.3807, 0, 0.7339], ["S", "2a", 0.6302, 0, 0.3092], ["S", "2a", 0.8897, 0, 0.2449]], "relaxed_in": "r²SCAN", "starting_structure": "a calculated one from the Materials Project"}, "ground_state": {"method": "r²SCAN", "program": "dft", "energy_above_hull_meV_per_atom": 45, "magnetic_order": "antiferromagnetic"}, "notes_on_the_results": {"notes": ["Where the gap without exact exchange is narrow or closed, as it is here, HSE06's electronic permittivity can be far off.", "The remaining notes are on the crystal's structure and ground state.", "The crystal lies 45 meV per atom above another structure of this formula, one from the Materials Project in space group C2/m.", "In its magnetic order, a distortion strains the crystal by up to 0.4% and shifts atoms by up to 0.07 Å, which is averaged out in the structure that is given.", "Without a U, the gap in r²SCAN of a compound with moments on an open d shell can be several times too narrow."]}, "run_times": {"this_property": ["HSE06 single point (14 atoms, 48 k-points, spin-polarised): 84 s on 16 vCPUs (Intel Xeon).", "HSE06 DFPT permittivity and Born charges with their ground state (14 atoms, 48 k-points, further k-points of its own for the field's response, spin-polarised): 10 min on 32 vCPUs (Intel Xeon).", "Together these used 5.9 vCPU-hours."]}}